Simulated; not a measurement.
{"formula": "Cu2Zn8Al", "space_group": "C2/m", "property": "electric field gradients and quadrupole couplings", "method": {"name": "r²SCAN", "program": "dft", "known_error": "In our tests on 74 crystals, 83 quadrupole couplings of various elements lay typically 10% from the measured ones, and within 25% four times in five, though small ones can be far off."}, "caution": "Some of these results are doubtful; see the notes after them.", "structure": {"cell": {"a": 13.408, "b": 3.762, "c": 6.152, "beta": 102.99}, "sites": [["Cu", "4i", 0.2736, 0, 0.3595], ["Zn", "4i", 0.0977, 0, 0.4678], ["Zn", "4i", 0.1829, 0, 0.9141], ["Zn", "4i", 0.3571, 0, 0.7958], ["Zn", "4i", 0.4545, 0, 0.2742], ["Al", "2a", 0, 0, 0]], "relaxed_in": "r²SCAN", "starting_structure": "a calculated one from the Alexandria database"}, "values": {"sites": null}, "ground_state": {"method": "r²SCAN", "program": "dft", "energy_above_hull_meV_per_atom": 79, "magnetic_order": "none"}, "notes_on_the_results": {"notes": ["The gradients are for atoms at rest. Vzz is the tensor's principal value of largest size, in 10²¹ V/m², and η its asymmetry. C_Q is the size of eQVzz/h, for ⁶³Cu, which has spin 3/2 and Q = −220 mb (Stone, IAEA, INDC(NDS)-0833, 2021). A site's number counts its element's sites in the structure's order. None is given as a value, since a gradient at Cu didn't settle.", "The gradient at Cu didn't settle, since its Vzz of about −0.68 changes by 0.19 on a coarser mesh of k-points.", "Vzz at other sites: Zn1 +1.60, Zn2 −0.96, Zn3 +1.44, Zn4 −2.27 (with η = 0.84, so of unsure sign), Al −1.25.", "At another element's site that isn't called unsure, a coarser mesh of k-points may change the gradient by up to a quarter, or by 0.04 × 10²¹ V/m² where it is small."]}, "run_times": {"this_property": ["r²SCAN single point with electric field gradients, 2 runs (11 atoms): 16 s (588 k-points) and 40 s (1,440 k-points) on 16 vCPUs."]}}